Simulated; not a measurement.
{"formula": "MoS2", "space_group": "R3m", "property": "point defect", "of": {"defect": "Pm on Mo's site"}, "method": {"name": "r²SCAN+rVV10 supercell at one k-point, searched from several starting structures in PBEsol, corrected for its size, and set against HSE06's band edges, with the energies of the states that are stable or nearly so from a larger supercell of 96 atoms, with the 4f electrons of Pm held in the core, as many as Pm³⁺ has", "program": "VASP 6.6.1, with our DFT code for the band edges and the permittivity, and pydefect 0.10.1 for the correction", "known_error": "This sort of defect wasn't checked systematically, but donors' levels deeper than 0.1 eV were 0.4 eV from measured ones on average, and anion vacancies' 0.6 eV; any level at which the 4f shell of Pm gains or loses an electron is missing, and so is any charge that needs one; formation energies were 0.5 eV off for Schottky and Frenkel pairs, nearly all in halides, and a like calculation of neutral oxygen vacancies was 0.8 eV off; those tests had no larger supercell."}, "notes": ["Charges from +1 to −1 were calculated, in a supercell of 48 atoms whose images lie 9.6 Å apart. There, at one mean-value k-point, away from Γ, VASP relaxed twelve defect structures with PBEsol, and then, with r²SCAN+rVV10, the best at each charge that the defect held. A relaxation stops, often at its first step in the second functional, once it is predicted to gain under 4 meV more in the first or 8 meV in the second, and that gain is counted. One that runs out of steps may have up to 50 meV left. The size correction (after Kumagai and Oba) uses a static permittivity of 5.9 to 15.0 by axis.", "The 4f electrons of Pm are held in the core, so any band edge, level or trapping that they would bring is left out."], "caution": "Some of these results are doubtful; see the notes after them.", "structure": {"cell": {"a": 3.175, "c": 18.582}, "sites": [["Mo", "3a", 0, 0, 0], ["S", "3a", 0, 0, 0.2497], ["S", "3a", 0, 0, 0.417]], "relaxed_in": "r²SCAN+rVV10", "starting_structure": "a measured one from the Crystallography Open Database"}, "values": {"host_band_gap_eV": 1.42, "stable_charges": [0, -1], "further_charges_may_be_stable": true, "transition_levels": [{"charges": "0/-1", "above_valence_band_eV": null, "below_conduction_band_eV": null}], "formation_energy_with_fermi_level_at_valence_band_top_eV": {"0": null, "-1": 5.15}, "formation_energy_with_fermi_level_in_mid_gap_eV": null, "growth_for_these_energies": {"favours_the_defect": "most", "chemical_potentials_from_elements_at_0_K_eV": {"Pm": -5.64, "Mo": -2.4}, "in_equilibrium_with": ["solid PmS₂ from the Materials Project"]}}, "ground_state": {"method": "r²SCAN+rVV10", "program": "our DFT code", "energy_above_hull_meV_per_atom": 0, "magnetic_order": "none"}, "notes_on_the_results": {"notes": ["Aligned by the mean electrostatic potential, HSE06's valence-band top lies 0.28 eV below r²SCAN+rVV10's, and its conduction-band bottom 0.10 eV above r²SCAN+rVV10's, whose gap is 1.04 eV with the supercell's settings. Unless it is said below, a deep level stays put while those edges move, so its depth changes by that edge's shift.", "With r²SCAN+rVV10, VASP also relaxed the states that are stable or nearly so in a larger supercell, of 96 atoms whose images lie 12.7 Å apart, and corrected them likewise. That changed their energies by +0.03 eV at 0 and +0.07 eV at −1. The results include those changes, while the structures and any other state's energy are the first cell's. Counting from the valence-band top, the first cell alone gave (0/−1) not settled.", "The level (0/−1) isn't settled: at a charge of 0, not every starting structure settled in the search for a distortion that traps its hole. It isn't known whether the defect can turn positive.", "At a charge of −1, it has 6 S at 2.65 Å, where Mo had 6 S at 2.40 Å.", "These further numbers aren't settled. By r²SCAN+rVV10's own states, at +1, 0 and −1, (0/−1) lies 0.17 eV inside the valence band. A carrier in a wide orbital is counted from its band edge there, and moves with it from r²SCAN to HSE06. The energy of so spread a hole depends on the cell. At its one k-point, the perfect crystal's highest filled level lies 0.52 eV below the valence-band top.", "These numbers aren't settled, and are only for information. With the Fermi level at the valence-band top, the formation energy came out at 5.07 eV or less at a charge of 0. A bound isn't a run's energy, but that of the next charge with a weakly bound carrier added. In mid-gap the formation energy came out at 4.44 eV.", "With the Fermi level at the valence-band top, the formation energy is 5.97 eV at a charge of +1. By these runs that charge is never stable, and in a larger cell the defect may not keep it.", "No charge more negative than −1 was calculated, though it may reach one, so a level may be missing, and the formation energy too high. This Pm has three valence electrons fewer than the Mo that it replaces, so the defect could take electrons as far as a charge of −3, and may well have further acceptor levels. Only the nearest neighbours are listed, so longer bonds may be left out.", "The remaining notes are on the crystal's structure and ground state.", "At its size, the gap in r²SCAN+rVV10 is typically 20 to 40% too narrow, by our tests, and can be under half the real one."]}, "run_times": {"this_property": ["Our DFT code, r²SCAN single point, 2 runs (3 atoms): 2 s (196 k-points) and 3 s (722 k-points) on 4 vCPUs (AMD EPYC).", "Our DFT code, r²SCAN single point with band energies, 3 runs (3 atoms): from 6 s (196 k-points, bands at 38 k-points) to 9 s (196 k-points, bands at 151 k-points) on 4 vCPUs (AMD EPYC), summing to 23 s.", "Our DFT code, HSE06 single point with band energies (3 atoms, 432 k-points, bands at 2 k-points): 18 s on 16 vCPUs (AMD EPYC).", "Our DFT code, r²SCAN DFPT Γ-point phonons, permittivity and Born charges with their ground state (3 atoms, 338 k-points, further k-points of its own for the field's response): 28 s on 4 vCPUs (AMD EPYC).", "pydefect, finite-size charge corrections, 12 runs: 2 to 3 s each on 4 vCPUs, summing to 25 s.", "Its runs, timed or not, include those on the perfect crystal, and any on an element, but not those behind its hull of competing phases."]}}